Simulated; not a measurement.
{"formula": "Sb2Te", "space_group": "P-3m1", "property": "dilute substitutional solute", "of": {"solute": "Ga"}, "method": {"name": "r²SCAN+rVV10 supercell, relaxed in a fixed cell and corrected for its strain", "program": "dft", "known_error": "In pure non-magnetic metals, plain r²SCAN missed 22 measured heats of solution by 0.13 eV on average and up to 0.5, 32 changes of volume by 0.6 Å³ and up to 3.8, with transition metals' the worst, and 18 bindings with a vacancy by 0.07 eV and up to 0.2, and all three heats at saturation were 0.3 to 0.7 eV too high; no compound was checked."}, "notes": ["One atom of Ga took the place of one of Sb or Te in a supercell of 63 atoms that repeats every 11.4 Å, and the atoms were relaxed in the fixed cell. Each of five unlike sites was calculated.", "An element's sites are numbered in the order in which the structure lists them.", "The values leave out spin–orbit coupling."], "caution": "Some of these results are doubtful; see the notes after them.", "values": {"replaces": "Sb", "site": ["Sb", "2d", "1/3", "2/3", 0.11], "heat_of_solution_from_its_element_eV": -0.28, "chemical_potential_of_the_replaced_atom_for_that_heat_from_its_element_eV": 0.0, "heat_of_solution_at_saturation_eV": 0.35, "change_of_volume_Å3_per_solute_atom": -14.0}, "structure": {"cell": {"a": 4.31, "c": 17.787}, "sites": [["Sb", "2c", 0, 0, 0.3489], ["Sb", "2d", "1/3", "2/3", 0.11], ["Sb", "2d", "1/3", "2/3", 0.4343], ["Te", "1a", 0, 0, 0], ["Te", "2d", "1/3", "2/3", 0.7948]], "relaxed_in": "r²SCAN+rVV10", "starting_structure": "a calculated one from the Materials Project"}, "ground_state": {"method": "r²SCAN+rVV10", "program": "dft", "energy_above_hull_meV_per_atom": 6, "magnetic_order": "none"}, "notes_on_the_results": {"notes": ["Its heat of solution on Sb2 is −0.28 eV, counted from α-Ga (space group Cmce), so dissolving it gives off heat. That is for the growth of the host that favours the solute most, with a chemical potential, counted from the element at 0 K, of 0.00 eV for Sb, in equilibrium with elemental Sb. The heat would be 0.38 eV on Sb3, 0.39 eV on Sb1, 0.52 eV on Te2 and 0.74 eV on Te1, in the growth that favours each. At saturation the heat on Sb2 is 0.35 eV, with chemical potentials, counted from the elements at 0 K, of −0.63 eV for Ga and 0.00 eV for Sb, in equilibrium with elemental Sb, solid Sb₈Te₉ and solid Ga₇Te₁₀ from the Materials Project. The higher the heat at saturation, the less dissolves.", "With the Ga on Sb2, relaxing moves the nearest atoms: 6 Te by 0.08 Å inwards on average. The Ga ends 0.02 Å off the site, and as nearest neighbours has 6 Te at 2.91 to 3.10 Å. By the cell's stress and the host's bulk modulus, each atom of Ga would shrink the crystal by 14.0 Å³, or 44% of a mean atom's volume. For the fixed cell's strain, 0.01 eV has been taken off its energy there. The solute is set against the supercell relaxed without it, which lies 0.02 eV above the undistorted crystal. This state has no moments, and no run started with one on the solute.", "On Sb3 the Ga would change the volume by −10.3 Å³, and has 6 Sb at 2.72 to 3.46 Å. On Sb1 it would change the volume by −8.8 Å³, and has 3 Sb at 2.73 Å. On Te2 it would change the volume by −16.6 Å³, and has 6 Sb at 2.78 to 3.29 Å.", "With the Ga on Te1, a check fails. It seems to shift the Fermi level of so small a supercell, which can make its energy far too high. That bears only on a much dearer site's figure.", "No site between the atoms was calculated. Each cell was relaxed again after the Ga had been pushed 0.3 Å off its place, so that no symmetry could hold it. That gained no more than 0.02 eV. A lower form may still have been missed. Zero-point motion and the entropy of vibrations are left out.", "Only the neutral solute was calculated. The host's bands only touch or overlap slightly, so the real crystal may have a gap, and a charged solute may then cost less.", "The remaining notes are on the crystal's structure and ground state.", "The ground state's bands, in r²SCAN+rVV10, touch or overlap only slightly, and that functional can close a real gap."]}, "run_times": {"this_property": ["Choice of a supercell: 4 s on 16 vCPUs (Intel Xeon).", "r²SCAN+rVV10 single point, 3 runs (9 atoms, 168 k-points): 12 to 13 s each on 4 vCPUs (AMD EPYC), summing to 38 s.", "r²SCAN+rVV10 single point, 15 runs (63 atoms): from 40 s to 80 s (both of those: 9 k-points, spin-polarised) on 16 vCPUs (AMD EPYC), summing to 16 min.", "r²SCAN+rVV10 relaxation in a fixed cell, 15 runs (63 atoms, 9 k-points): from 37 s (7 steps) to 2.1 min (6 steps) on 16 vCPUs (AMD EPYC), summing to 19 min.", "Together these used 9.4 vCPU-hours.", "Its runs, timed or not, include those on the perfect crystal, but not any shared ones behind its elements' energies and its competing phases."]}}